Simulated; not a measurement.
{"material": "amorphous Si₅₆Al₄₄ oxide", "family": "silicate glasses and oxynitrides", "design": {"base": "Si", "second": "Al", "second_percent": 44, "third": null, "third_percent": 0, "fourth": null, "fourth_percent": 0, "nitrogen": 0}, "nominal_atomic_percent": {"Al": 15.83, "O": 64.03, "Si": 20.14}, "method": "One cell of this glass, which learned potentials quenched from the melt and DFT then relaxed. One cell's values scatter about the glass's. Springs kept the hot anions from pairing. So fast a quench leaves more disorder than a real glass has, and the composition may really crystallise or unmix. VASP then calculated the cells in r²SCAN+rVV10 at one k-point, without spin. A cell counts as relaxed if no force is over 0.15 eV/Å. A learned potential proposes how the ions follow a strain or a field, and directions in which it slides are pinned. That can leave one cell's modulus a fifth too high. The moduli are Voigt's averages, an upper bound. Neighbours are counted within 1.32 times the cation's usual distance to its three nearest anions, and their means are over the cations. The mean bond length averages each kind of bond's median. The formation energy is from the elements' crystals and molecules, whose runs had their own cutoff and k-meshes, with no correction. The electrons' responses are plain r²SCAN's. The spectrum is of independent electrons on a finer mesh, with the empty bands raised by HSE06's shift. Tauc's line is fitted where α is 30,000 to 200,000 per cm, and no gap is given where it ends well below the cells' lowest transitions. The index is at 633 nm, from ε∞ in a finite field, with that spectrum's dispersion.", "check_against_measurements": {"summary": "Against measurements on dense films and bulk glasses of oxides and oxynitrides, this method's mean error, and its root-mean-square error in a change, were: density 1% low and 5% (45 cases); Young's modulus 18% low and 21% (29 cases); index 1% high and 3% (34 cases); dielectric constant κ 3% low and 37% (76 cases); Tauc gap 13% low and 23% (31 cases, and 1 with no value). Over amorphous materials of all sorts, they were 1% high and 2% for 50 bond lengths, and 1% high and 13% for 53 coordination numbers. No formation energy or thermal conductivity was compared.", "properties": {"density": {"bar": "met", "least_change_taken_as_resolved": "12%"}, "Young's modulus": {"bar": "missed, with an error in a change of 21% (23% among films), against a bar of 11% and 64% for predicting no change", "least_change_taken_as_resolved": "26%"}, "refractive index": {"bar": "missed, with an error in a change of 4.1% among films, against a bar of 3.5% and 19% for predicting no change", "least_change_taken_as_resolved": "7%"}, "dielectric constant κ": {"bar": "missed, with an error in a change of 37% (45% among films), against a bar of 15% and 90% for predicting no change", "least_change_taken_as_resolved": "45%"}, "Tauc gap": {"bar": "missed, with an error in a change of 23%, against a bar of 9% and 39% for predicting no change", "least_change_taken_as_resolved": "26%"}, "mean bond length": {"bar": "missed, with an error in a change of 2.7% among films, against a bar of 2% and 22% for predicting no change", "least_change_taken_as_resolved": "4%"}, "mean coordination number": {"bar": "missed, with an error in a change of 13% (15% among films), against a bar of 10% and 69% for predicting no change", "least_change_taken_as_resolved": "17%"}}}, "atoms_in_the_cell": {"Al": 16, "O": 64, "Si": 20}, "density_g_per_cm3": 2.651, "youngs_modulus_gpa": 96.836, "mean_coordination": 4.167, "mean_bond_length_angstrom": 1.709, "formation_energy_ev_per_atom": -3.047, "static_dielectric_constant": 5.781, "refractive_index": 1.562, "tauc_gap_ev": 6.278, "bulk_modulus_gpa": 53.855, "shear_modulus_gpa": 40.338, "electronic_dielectric_constant": 2.411, "hse06_gap_between_levels_at_gamma_ev": 5.904, "failures": [], "structure_from_the_learned_potential": {"cubic_cell_side_angstrom": 10.841, "positions_angstrom": {"Al": [[6.837, 8.567, 0.253], [8.893, 10.4, 0.656], [0.273, 3.336, 4.831], [1.297, 4.442, 8.377], [10.403, 9.762, 7.091], [10.71, 5.661, 5.995], [5.387, 6.252, 7.07], [3.335, 10.56, 10.704], [8.261, 0.683, 8.445], [1.224, 1.619, 7.464], [0.218, 0.197, 9.905], [1.12, 9.056, 0.528], [3.132, 4.698, 5.857], [7.684, 5.88, 8.674], [0.517, 7.309, 8.772], [8.703, 3.615, 3.52]], "O": [[4.959, 10.284, 7.686], [8.665, 10.36, 7.088], [6.021, 7.475, 1.304], [4.321, 9.241, 10.065], [9.859, 3.994, 5.96], [1.779, 10.016, 9.972], [2.496, 9.806, 4.03], [9.887, 2.267, 3.942], [3.853, 0.751, 5.653], [6.964, 2.052, 0.503], [1.487, 5.61, 2.519], [1.348, 4.739, 5.396], [8.831, 0.003, 4.521], [7.277, 3.836, 4.454], [2.267, 7.38, 8.763], [7.187, 6.71, 7.054], [8.662, 2.061, 7.48], [2.495, 10.442, 1.45], [5.803, 5.551, 8.7], [7.544, 8.764, 5.443], [6.668, 0.732, 9.11], [6.514, 0.408, 5.853], [0.392, 0.173, 3.16], [6.969, 4.409, 10.453], [0.226, 3.076, 7.874], [7.219, 6.455, 4.456], [9.875, 6.158, 1.465], [1.381, 8.14, 1.939], [1.421, 1.987, 5.652], [0.701, 1.798, 10.423], [9.211, 0.226, 9.814], [5.563, 5.267, 2.906], [0.161, 7.606, 10.502], [2.647, 1.449, 3.354], [9.525, 6.868, 5.691], [10.204, 4.681, 3.666], [8.61, 8.493, 0.722], [10.319, 8.385, 8.032], [3.693, 6.97, 2.493], [0.305, 9.492, 5.544], [2.706, 1.637, 8.398], [4.656, 5.456, 0.428], [0.497, 5.842, 7.671], [0.31, 0.264, 7.98], [4.716, 7.845, 7.788], [4.628, 0.879, 0.004], [9.306, 3.197, 10.437], [0.188, 3.64, 1.501], [2.92, 4.004, 7.612], [5.285, 5.175, 5.638], [0.918, 4.423, 10.037], [6.658, 8.548, 9.322], [10.642, 10.137, 0.614], [4.487, 3.454, 9.604], [8.704, 4.639, 8.094], [3.572, 3.32, 4.917], [1.741, 7.393, 4.409], [8.891, 0.67, 2.023], [3.468, 6.273, 6.625], [2.586, 8.775, 6.472], [5.056, 2.176, 7.373], [8.239, 3.838, 1.901], [8.624, 6.569, 9.933], [6.949, 10.328, 0.562]], "Si": [[3.094, 7.626, 7.447], [0.089, 3.22, 10.773], [3.854, 2.751, 8.295], [6.31, 5.106, 4.339], [7.919, 3.337, 0.44], [1.985, 0.022, 2.912], [5.13, 0.686, 6.673], [9.729, 0.704, 3.359], [2.114, 7.068, 2.823], [9.517, 7.19, 0.255], [5.016, 6.331, 1.79], [6.218, 0.798, 10.662], [9.439, 3.413, 7.449], [2.963, 1.86, 4.875], [7.845, 10.333, 5.665], [0.005, 5.085, 2.195], [7.969, 7.212, 5.658], [5.412, 4.688, 10.08], [5.251, 9.108, 8.78], [1.71, 8.891, 5.097]]}}, "structure_relaxed_by_dft": {"cubic_cell_side_angstrom": 10.811, "positions_angstrom": {"Al": [[6.816, 8.541, 0.257], [8.869, 10.37, 0.652], [0.289, 3.323, 4.818], [1.298, 4.435, 8.348], [10.362, 9.732, 7.08], [10.692, 5.648, 5.956], [5.365, 6.239, 7.046], [3.323, 10.528, 10.663], [8.236, 0.676, 8.417], [1.221, 1.616, 7.444], [0.22, 0.191, 9.873], [1.121, 9.017, 0.521], [3.144, 4.697, 5.829], [7.659, 5.885, 8.638], [0.509, 7.272, 8.759], [8.682, 3.606, 3.535]], "O": [[4.941, 10.256, 7.661], [8.629, 10.317, 7.07], [6.017, 7.446, 1.313], [4.329, 9.209, 10.054], [9.833, 3.983, 5.936], [1.778, 9.979, 9.93], [2.496, 9.781, 4.027], [9.873, 2.261, 3.932], [3.838, 0.746, 5.63], [6.945, 2.053, 0.501], [1.494, 5.588, 2.504], [1.359, 4.722, 5.376], [8.816, 0.0, 4.51], [7.243, 3.79, 4.459], [2.258, 7.356, 8.763], [7.164, 6.692, 7.019], [8.634, 2.05, 7.452], [2.503, 10.405, 1.441], [5.787, 5.542, 8.675], [7.509, 8.733, 5.397], [6.642, 0.733, 9.071], [6.491, 0.408, 5.82], [0.39, 0.156, 3.147], [6.94, 4.416, 10.454], [0.226, 3.07, 7.854], [7.203, 6.409, 4.422], [9.839, 6.141, 1.48], [1.389, 8.126, 1.945], [1.418, 1.983, 5.636], [0.709, 1.791, 10.388], [9.184, 0.223, 9.788], [5.544, 5.22, 2.882], [0.165, 7.576, 10.487], [2.629, 1.454, 3.331], [9.507, 6.854, 5.653], [10.179, 4.674, 3.668], [8.586, 8.477, 0.735], [10.289, 8.37, 8.042], [3.697, 6.957, 2.526], [0.289, 9.468, 5.533], [2.707, 1.621, 8.364], [4.613, 5.465, 0.419], [0.492, 5.83, 7.639], [0.299, 0.265, 7.956], [4.706, 7.825, 7.777], [4.601, 0.892, 10.791], [9.284, 3.204, 10.413], [0.198, 3.618, 1.508], [2.915, 3.996, 7.587], [5.246, 5.163, 5.613], [0.922, 4.425, 10.01], [6.662, 8.518, 9.291], [10.619, 10.105, 0.614], [4.479, 3.443, 9.583], [8.666, 4.633, 8.069], [3.577, 3.314, 4.892], [1.722, 7.369, 4.415], [8.859, 0.678, 2.011], [3.452, 6.265, 6.613], [2.576, 8.764, 6.47], [5.053, 2.183, 7.341], [8.223, 3.837, 1.918], [8.598, 6.544, 9.915], [6.921, 10.301, 0.553]], "Si": [[3.084, 7.611, 7.445], [0.099, 3.214, 10.745], [3.849, 2.745, 8.272], [6.281, 5.065, 4.321], [7.898, 3.341, 0.454], [1.983, 0.017, 2.897], [5.115, 0.689, 6.648], [9.703, 0.703, 3.345], [2.112, 7.046, 2.831], [9.486, 7.168, 0.267], [4.998, 6.307, 1.792], [6.194, 0.805, 10.627], [9.406, 3.409, 7.425], [2.958, 1.86, 4.852], [7.816, 10.296, 5.64], [0.006, 5.067, 2.198], [7.947, 7.186, 5.619], [5.39, 4.688, 10.057], [5.25, 9.084, 8.756], [1.7, 8.871, 5.093]]}}, "run_times": ["melt and quench on the learned potential PET-MAD-S 1.6 (with VASP's single points, to correct its pressure), 6 runs (100 to 103 atoms): 3,738 to 7,213 s each on 4 vCPUs (AMD EPYC, Intel Xeon).", "r²SCAN+rVV10 relaxation in VASP, 6 runs (100 to 103 atoms): 244 to 468 s each on 16 vCPUs (AMD EPYC).", "r²SCAN response to a field in VASP, 4 runs (100 to 103 atoms): 892 to 1,540 s each on 16 vCPUs (AMD EPYC).", "r²SCAN response to a field in VASP (again, by damped steps, as the Born charges had missed their sum rule), 4 runs (100 to 103 atoms): 1,380 to 2,627 s each on 16 vCPUs (AMD EPYC, Intel Xeon).", "r²SCAN+rVV10 force constants in VASP, 4 runs (100 to 103 atoms): 452 to 737 s each on 16 vCPUs (AMD EPYC).", "r²SCAN+rVV10 elastic constants in VASP, 6 runs (100 to 103 atoms): 549 to 1,084 s each on 16 vCPUs (AMD EPYC, Intel Xeon).", "HSE06 levels in VASP, 4 runs (100 to 103 atoms): 92 to 136 s each on 16 vCPUs (AMD EPYC, Intel Xeon).", "r²SCAN optical spectrum in VASP, 4 runs (100 to 103 atoms): 300 to 641 s each on 16 vCPUs (Intel Xeon)."]}